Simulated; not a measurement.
{"formula": "C11H16N2O6Zn", "space_group": "P1", "property": "band gap under pressure", "method": {"name": "r²SCAN+rVV10, from cells of slightly less and more volume with the shape and atoms relaxed, at 0 K", "program": "dft", "known_error": "In our tests of r²SCAN on nine mostly stiff crystals without moments, the gap's dE/d ln V was on average 1.0 eV from the measured one and its dE/dP 7 meV per GPa, though a soft crystal's error per GPa can be many times that."}, "notes": ["Its molecules, chains or layers are only weakly bound to one another, so the modulus, and any slope per GPa, is rough.", "The remaining notes are on the crystal's structure and ground state.", "The gap in r²SCAN+rVV10 is typically 20 to 30% too narrow, by our tests."], "values": {"gap_slope_with_pressure_meV_per_GPa": -109, "gap_slope_with_log_volume_eV": 2.3, "least_direct_gap_slope_with_log_volume_eV": 2.06, "hydrostatic_bulk_modulus_GPa": 21.1}, "structure": {"cell": {"a": 6.108, "b": 6.914, "c": 8.677, "alpha": 101.89, "beta": 104.39, "gamma": 112.24}, "sites": [["N", "1a", -0.0018, 0.0041, 0], ["N", "1a", 0.3488, 0.6954, 0.3934], ["H", "1a", 0.0405, 0.2438, 0.8786], ["H", "1a", 0.113, 0.57, 0.2154], ["H", "1a", 0.1634, 0.0605, 0.8185], ["H", "1a", 0.1299, 0.6432, 0.5428], ["H", "1a", 0.1507, 0.2295, 0.3344], ["H", "1a", 0.1828, -0.0161, 0.3172], ["H", "1a", 0.3468, 0.2976, 0.1199], ["H", "1a", 0.4494, 0.6494, 0.9764], ["H", "1a", 0.4438, 0.4433, 0.8469], ["H", "1a", 0.4912, 0.8565, 0.8123], ["H", "1a", 0.598, 0.7632, 0.2665], ["H", "1a", 0.6519, 0.1971, 0.4224], ["H", "1a", 0.6343, 0.436, 0.4053], ["H", "1a", 0.8255, 0.3774, 0.1152], ["H", "1a", 0.8781, 0.047, 0.047], ["H", "1a", 0.9843, 0.9833, 0.5288], ["Zn", "1a", 0.8973, 0.6668, 0.9552], ["C", "1a", 0.0028, 0.0694, 0.8477], ["C", "1a", 0.2594, 0.1303, 0.1265], ["C", "1a", 0.2671, 0.1494, 0.307], ["C", "1a", 0.3218, 0.7217, 0.5435], ["C", "1a", 0.414, 0.0128, 0.0811], ["C", "1a", 0.5257, 0.8408, 0.6951], ["C", "1a", 0.5385, 0.2856, 0.4332], ["C", "1a", 0.5675, 0.3587, 0.6169], ["C", "1a", 0.5835, 0.7883, 0.3906], ["C", "1a", 0.7698, 0.9348, 0.6924], ["C", "1a", 0.7973, 0.908, 0.5356], ["O", "1a", 0.2934, 0.8041, 0.0074], ["O", "1a", 0.3779, 0.2915, 0.6587], ["O", "1a", 0.5334, 0.5532, 0.9646], ["O", "1a", 0.6474, 0.1225, 0.1212], ["O", "1a", 0.795, 0.4906, 0.7182], ["O", "1a", 0.9667, 0.4939, 0.1023]], "relaxed_in": "r²SCAN+rVV10", "starting_structure": "a measured one from the Crystallography Open Database"}, "ground_state": {"method": "r²SCAN+rVV10", "program": "dft", "energy_above_hull_meV_per_atom": 128, "band_gap_eV": 4.08, "magnetic_order": "none"}, "notes_on_the_results": {"notes": ["With 2% less and more volume (steps of 0.02 in ln V), and the shape and atoms relaxed, the pressure changes by +0.44 and −0.40 GPa, which is a bulk modulus of 21.1 GPa. Each 1% of volume changes a by 0.15%, b by 0.65% and c by 0.55%, and the angles too.", "The r²SCAN+rVV10 gap changes by −47 meV when squeezed and by +45 meV when stretched, so dE/d ln V is 2.30 eV and dE/dP is −109.3 meV per GPa.", "The least direct gap changes by −42 meV when squeezed and by +40 meV when stretched, so its dE/d ln V is 2.06 eV and its dE/dP is −97.7 meV per GPa."]}, "run_times": {"this_property": ["r²SCAN+rVV10 relaxation in a fixed cell, 11 runs (36 atoms, 120 k-points): from 30 s (1 step) to 95 s (10 steps) on 16 vCPUs (AMD EPYC), summing to 14 min.", "r²SCAN+rVV10 single point with band energies, 3 runs (36 atoms): from 20 s to 22 s (both of those: 40 k-points, bands at 95 k-points) on 16 vCPUs (AMD EPYC), summing to 63 s.", "Together these used 4.0 vCPU-hours."]}}